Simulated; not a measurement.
{"material": "amorphous As₃₁Te₆₉", "nominal_atomic_percent": {"As": 31.0, "Te": 69.0}, "how_its_cells_were_made": "A learned potential (a NEP) cooled 6 melts of about 100 atoms (starting temperature 1200 K) at 0.7 K/ps, under 0.3 GPa, and another, PET-MAD, annealed them. VASP, in r²SCAN+rVV10 without spin, then relaxed each glass's atoms and volume at 0 K. The melts were cooled under a load, which was chosen to bring six trial glasses near their measured densities. So fast a quench leaves more disorder than a real glass has, and the composition may really crystallise or unmix.", "cell": "Number 3 of 6. One cell's values scatter about the glass's.", "atoms_in_the_cell": {"As": 30, "Te": 67}, "structure": {"method": "A learned potential's quench, last relaxed in r²SCAN+rVV10 by our DFT code.", "cubic_cell_side_angstrom": 14.803, "positions_angstrom": {"As": [[1.03, 10.82, 5.21], [6.79, 0.14, 10.02], [4.11, 1.35, 14.58], [14.68, 3.72, 8.36], [1.41, 10.88, 12.38], [10.71, 5.61, 14.25], [4.73, 0.54, 11.32], [9.89, 12.75, 10.87], [1.03, 2.53, 1.55], [12.82, 12.55, 6.31], [12.98, 5.97, 13.25], [12.82, 8.48, 13.16], [1.32, 4.1, 14.44], [5.05, 3.92, 4.35], [5.3, 1.63, 1.99], [10.8, 10.9, 14.33], [14.16, 5.53, 5.09], [5.57, 13.15, 4.22], [0.03, 13.13, 4.94], [7.45, 12.92, 11.33], [4.49, 4.33, 6.77], [8.49, 4.22, 6.3], [9.47, 13.2, 4.66], [13.22, 8.95, 4.28], [3.18, 9.37, 13.32], [0.14, 0.46, 0.48], [11.26, 11.46, 4.67], [11.22, 8.68, 11.23], [5.72, 2.22, 12.89], [1.17, 5.17, 6.78]], "Te": [[6.61, 10.79, 0.25], [4.91, 6.91, 6.95], [1.14, 14.41, 6.95], [12.06, 8.4, 1.91], [14.12, 10.4, 7.21], [10.45, 4.57, 8.02], [9.08, 11.16, 1.52], [9.56, 7.83, 3.04], [7.79, 13.9, 13.76], [6.44, 7.96, 11.0], [8.61, 6.67, 9.44], [0.11, 9.93, 1.42], [14.72, 8.89, 11.28], [4.69, 4.47, 12.07], [10.98, 0.06, 1.94], [10.76, 13.38, 13.39], [9.31, 2.12, 4.91], [14.5, 6.0, 0.64], [9.78, 14.23, 7.06], [13.2, 2.55, 13.12], [12.16, 7.15, 5.97], [5.84, 8.31, 1.1], [13.58, 3.52, 2.42], [2.03, 11.45, 9.05], [7.5, 11.43, 4.79], [6.6, 3.18, 7.87], [13.72, 5.72, 9.78], [0.62, 2.0, 5.63], [6.17, 9.86, 8.77], [10.57, 5.43, 3.98], [14.58, 13.85, 11.28], [9.2, 9.64, 12.64], [10.97, 3.01, 14.7], [1.98, 13.72, 1.62], [2.85, 9.23, 1.11], [3.27, 0.59, 3.38], [12.96, 0.02, 9.3], [14.62, 11.81, 14.21], [2.84, 4.92, 3.35], [7.01, 5.98, 13.31], [3.25, 10.9, 6.59], [12.83, 3.02, 6.57], [1.45, 0.62, 12.94], [12.12, 12.34, 2.2], [2.18, 3.44, 10.81], [12.61, 10.8, 10.42], [2.11, 7.14, 12.4], [0.72, 7.66, 4.1], [12.0, 3.57, 10.77], [10.25, 9.89, 7.56], [3.66, 4.86, 0.64], [4.78, 13.72, 13.77], [5.35, 13.68, 8.17], [8.11, 8.09, 7.0], [0.99, 7.39, 8.13], [5.97, 0.4, 5.89], [10.46, 0.51, 10.41], [3.51, 7.16, 9.54], [9.34, 4.97, 12.02], [8.7, 3.54, 2.59], [13.14, 0.92, 3.51], [6.73, 5.82, 3.58], [5.22, 8.25, 3.89], [3.46, 1.75, 9.16], [8.44, 12.0, 8.24], [6.93, 14.4, 2.3], [4.49, 11.51, 10.48]]}}, "density": {"method": "The volume that VASP's r²SCAN+rVV10 gave after the learned potential's quench.", "known_error": "It was about 4% under the measured density in 32 chalcogenide glasses and films.", "g_per_cm3": 5.53}, "thermal_conductivity": {"method": "Calculated by the harmonic theory of Allen and Feldman, in r²SCAN+rVV10 without spin, by our plane-wave PAW DFT code. That relaxed the cell's atoms again at its volume, to 0.003 eV/Å, and found its force constants by perturbation theory, at 300 eV and Γ. They were interpolated to 4×4×4 wavevectors. The long-ranged forces of the Born charges are left out in this cell, where the filled and empty levels at that k-point, which may be a defect's, lie within 0.5 eV, and the levels there are smeared by 0.05 eV. A mode's diffusivity sums its couplings to the others by the heat flux, and we gave that sum's delta function a Gaussian's standard deviation of 0.29 meV, which is four spacings of the lower half of the modes. The modes have Bose–Einstein statistics, and the structure is frozen at every temperature. Anharmonicity, the long free paths of sound waves, any electrons' heat and a film's interfaces are left out.", "known_error": "It usually reads low, and it failed its check on changes. For about 35 chalcogenide glasses and films at room temperature, it gave a median of about 0.75 of the measured value, and 0.6 to 1.15 for eight in ten. Most bulk selenides read about 0.7, as did Ge₂Sb₂Te₅, the best-measured film, while one laboratory's films and two Te-rich glasses mostly read high. It followed the changes among bulk Ge–Ga–Se glasses, but among like tellurides it did worse than assuming none. Other temperatures are unchecked, and many such glasses soften or crystallise below 600 K.", "at_300_k_w_per_m_k": 0.135, "along_x_y_and_z_at_300_k_w_per_m_k": [0.146, 0.119, 0.139], "by_temperature_w_per_m_k": {"100 K": 0.127, "150 K": 0.132, "200 K": 0.133, "250 K": 0.134, "300 K": 0.135, "400 K": 0.135, "500 K": 0.135, "600 K": 0.135}}, "run_times": ["r²SCAN+rVV10 relaxation, perturbation theory and Allen–Feldman sums in our DFT code (97 atoms): 1,032 s on 16 vCPUs (AMD EPYC)."]}